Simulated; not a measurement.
{"formula": "Ag2AsCl5", "space_group": "P1", "property": "relaxed structure and formation energy", "method": {"name": "r²SCAN+rVV10", "program": "dft", "known_error": "On layered crystals in our tests, it missed measured formation enthalpies by 0.08 eV per atom and volumes by 1.9% on average. Its competing phases and elements may have used any of our builds. Put on one zero, their energies agreed within 0.13 meV per atom in nine of ten, but about one magnetic run in fifty ended in another state."}, "notes": ["The hull is built from a list of measured and predicted phases of these elements, in the same method. Most of those were relaxed by a learned potential and then loosely by DFT, which in a few left the potential's cell as it was.", "In our tests the cohesive energies of 22 transition metals missed by 0.4 eV per atom on average, and a compound carries its elements' errors in proportion.", "A label such as Ag1 counts that element's sites, in the structure's order.", "The formation energy is relative to fcc Ag, grey As and Cl₂ molecules.", "Our list of phases has no other structure of this formula, so none was compared.", "r²SCAN+rVV10 puts Cu's and Ag's filled d levels too high, so such a compound's gap is typically 1 to 2 eV too narrow, and can close."], "caution": "Some of these results are doubtful; see the notes after them.", "values": {"formation_energy_eV_per_atom": -0.729, "energy_above_hull_meV_per_atom": 60, "cohesive_energy_eV_per_atom": 2.72, "band_gap_eV": 2.1, "gap_is_direct": false, "least_direct_gap_eV": 2.16, "density_g_per_cm3": 3.99, "volume_Å3_per_atom": 24.37, "magnetic_order": "none", "dimensions_of_bonding": 2, "is_polar": true, "nearest_neighbours_Å": {"As–Cl": 2.2, "Ag–Cl": 2.5}, "neighbours": {"Ag1": "5 Cl (4 at 2.53 to 2.91 and 1 at 3.27 Å) and 2 Ag at 3.01 and 3.20 Å [2 more Cl at 3.50 to 3.52 Å]", "Ag2": "6 Cl (2 at 2.50 to 2.52 and 4 at 2.89 to 3.03 Å, the nearest two 178° apart) and 1 Ag at 3.01 Å [AgCl₆ octahedron, uneven bonds, angles 77 to 102°]", "As": "3 Cl (1 at 2.20, 1 at 2.25 and 1 at 2.26 Å) [AsCl₃ trigonal pyramid]", "Cl1": "1 As at 2.25 Å and 1 Ag at 3.03 Å (As–Cl–Ag 96°)", "Cl2": "1 As at 2.20 Å", "Cl3": "4 Ag at 2.50 to 2.89 Å", "Cl4": "1 As at 2.26 Å and 2 Ag at 2.91 and 2.98 Å", "Cl5": "4 Ag (2 at 2.52 to 2.53, 1 at 2.92 and 1 at 3.27 Å, the nearest two 117° apart)"}, "lowest_mixture_of_other_formulas": [{"formula": "AgCl", "space_group": "Fm-3m", "share_of_atoms": 0.5, "formation_energy_eV_per_atom": -0.673, "structure_is_from": "the Materials Project"}, {"formula": "AsCl3", "space_group": "P2_12_12_1", "share_of_atoms": 0.5, "formation_energy_eV_per_atom": -0.905, "structure_is_from": "the Materials Project"}], "energy_above_that_mixture_meV_per_atom": 60}, "structure": {"cell": {"a": 4.001, "b": 6.086, "c": 8.65, "alpha": 72.06, "beta": 80.05, "gamma": 78.49}, "sites": [["Ag", "1a", 0, 0, 0], ["Ag", "1a", 0.0395, 0.4478, 1.0703], ["As", "1a", 0.3711, 0.2843, 0.5031], ["Cl", "1a", -0.0229, 0.581, 0.3854], ["Cl", "1a", 0.075, -0.0076, 0.5919], ["Cl", "1a", 0.5636, 0.7452, 0.9413], ["Cl", "1a", 0.2975, 0.3704, 0.744], ["Cl", "1a", 0.5188, 0.1421, 0.1944]], "relaxed_in": "r²SCAN+rVV10", "before_relaxation": {"source": "a calculated one from the Alexandria database", "space_group": "P1", "cell": {"a": 6.529, "b": 7.109, "c": 7.598, "alpha": 65.69, "beta": 66.41, "gamma": 77.12}, "sites": [["Ag", "1a", 0, 0, 0], ["Ag", "1a", 0.0134, 0.4969, 0.9718], ["As", "1a", 0.3256, 0.4768, 0.3758], ["Cl", "1a", 0.0553, 0.6953, 0.4954], ["Cl", "1a", 0.1124, 0.2382, 0.44], ["Cl", "1a", 0.2642, 0.7205, 0.9425], ["Cl", "1a", 0.4314, 0.3216, 0.6524], ["Cl", "1a", 0.7299, 0.2729, 0.0643]]}}, "notes_on_the_results": {"notes": ["DFT reaches this structure both by itself and after a learned potential has taken the relaxation's first steps. No distortion of lower symmetry was looked for, except any that an order of spins or orbitals brings, so the crystal may be unstable against one.", "The crystal's relaxation moved far from the starting structure.", "Through its 5 Cl, Ag1 shares a face with 1 Ag, edges with 3 Ag, and corners with 4 Ag (Ag–Cl–Ag 117 to 148°) and 1 As. Through its 6 Cl, Ag2 shares a face with 1 Ag, edges with 3 Ag, and corners with 4 Ag (Ag–Cl–Ag 117 to 148°) and 2 As. Through its 3 Cl, As shares corners with 3 Ag.", "The strongest bonds, judged by their lengths, form layers, and the shortest contact between those is As–Cl at 2.98 Å.", "No moments survive from a start with parallel spins.", "The band gap is indirect, from the zone-boundary point k = (0, 0, 0.5) to a point near k = (0.01, 0.21, 0.36). At their nearest, the two edges' k-points lie 0.28 Å⁻¹ apart. The least direct gap lies at a point near k = (−0.01, 0.08, 0.36). Here k is in the reciprocal axes of the conventional cell."]}, "run_times": {"relaxation_and_ground_state": ["The learned potential PET-MAD, first guess at the structure, which DFT may not use (8 atoms): 16 s on 4 vCPUs (AMD EPYC).", "r²SCAN+rVV10 single point, 2 runs (8 atoms, 36 k-points, spin-polarised): 35 to 40 s each on 4 vCPUs (Intel Xeon).", "r²SCAN+rVV10 relaxation, 6 runs (8 atoms): from 8 s (36 k-points, 2 steps) to 43 s (36 k-points, 21 steps) on 16 vCPUs, summing to 1.7 min.", "r²SCAN+rVV10 single point with band energies (8 atoms, 60 k-points, bands at 187 k-points): 12 s on 16 vCPUs (Intel Xeon).", "r²SCAN+rVV10 single point with band energies, 2 runs (8 atoms, 60 k-points): 18 s (bands at 15 k-points) and 24 s (bands at 23 k-points) on 4 vCPUs (Intel Xeon).", "Together these used 40 vCPU-minutes."]}}